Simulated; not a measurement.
{"film": "amorphous Na₂Si₂O₅", "guest": "Cs", "method": "Plane-wave PAW DFT in our DFT code, at Γ, in fixed periodic cells with one added atom of the guest. Many starts were proposed by a learned potential, and r²SCAN found every structure here, with a cutoff of 330 eV, coarse grids and a held total spin. Energies are single points at those structures, with a free spin and the program's search for lower electronic states, in r²SCAN, r²SCAN+rVV10 and PBEsol at 570 eV, and in HSE06 and DD-PBE0 at 510 eV. (The cutoffs are smooth, and the program's warnings quote their upper ends, 10% higher.) Another method may prefer another site, spin or path than r²SCAN's. DD-PBE0 is PBE0 with 1/ε∞ of exact exchange, here 0.44. A full shell with a wide gap was tested for a magnetic state only in r²SCAN. There is no spin–orbit coupling, and no thermal or zero-point term. A cell's highest filled and lowest empty Kohn–Sham levels are given where they lie at the guest, shifted for its images, which can put them outside the gap.", "cells": "The film is modelled by 6 periodic cells, with no surface, which were chosen from 8 for a low energy, a wide gap and few dangling bonds. First the learned potential PET-MAD-S 1.6 quenched them from the melt at a median rate of about 70 K/ps, with springs to keep hot anions from pairing. r²SCAN, in an earlier build of our DFT code, then aged each by keeping whichever of over 100 local disturbances lowered it, and r²SCAN+rVV10 relaxed it to zero stress. This record uses 2 of them.", "check_against_measurements": "We found no measured energy of solution or charge level to check these against. Ten ions' bonds in silica, two silicate glasses and As₂Se₃ were a mean of 3.7% from those in X-ray absorption, and mostly too long, which missed our mark of 3%. The measured ions have compensating charges nearby, which these lack, and six are in a glass of another composition.", "known_errors": "Cells scatter by a median 0.14 eV, and in 10 trials another seed's first search moved the stablest energy by a mean of 0.15 eV (each about 6% of a typical one), and at worst by 0.65 eV. In cells four times as large, 9 energies at charge +1 moved by a mean of 0.02 eV (about 1%), 16 at +2 by 0.10 eV (2%), and 10 at higher charges by 0.25 eV (5%), and at worst by 0.53 eV. About a tenth of charged sites have a potential that is centred away from the guest, and can be further off. VASP's r²SCAN, at the same structures, differed from 21 energies of solution by a mean of 0.04 eV (1.5%). A search twice as hard found a site over 0.1 eV lower for 16 of 81 charges, and ended that much higher for 3. Real films have rarer and deeper sites, and other defects, than a few small cells do, and their density may differ.", "film_alone": {"atoms_in_a_cell": {"Na": 24, "O": 60, "Si": 24}, "density_g_per_cm3": 2.49, "r²SCAN_permittivity_at_Γ_as_a_median_of_three_cells": {"static": 5.92, "optical": 2.27}, "gap_at_Γ_eV": {"r²SCAN": 4.28, "r²SCAN+rVV10": 4.16, "PBEsol": 3.69, "HSE06": 5.36, "DD-PBE0": 8.0}}, "definitions": "An energy of solution is that of moving one atom from its own crystal (bcc Cs, relaxed in each semilocal method on a dense mesh), or from the vacuum, to the lowest site found in a cell. Any electrons go to or from the middle of that method's gap. A real contact sets another Fermi level, and each eV higher adds the charge × 1 eV, so a negative energy needn't mean that the metal dissolves. A charge is the whole cell's, and needn't be the guest's oxidation state. Its images are corrected by Kumagai and Oba's scheme. Charges from 0 to +1 were tried. A learned potential relaxed over 100 starts in a cell, in its voids and its bonds, and at each charge r²SCAN relaxed the lowest few and some others. The guest replaces no atom, so a slow reaction with the film could end lower. A charge has values only if r²SCAN leaves no loose electron, hole or spin in the film in at least half of the cells, though the film's own bonds may take up or give a pair of electrons. A level under 0 or over the gap lies in a band. Two of the film's atoms count as bonded up to 0.33 Å over their covalent radii's sum, unless both are Si, Ge, B or P and they share two or more N, O or C neighbours. A bond is listed as broken or made only if their distance also changes by over 0.5 Å, and a metal's contacts with metals, Si or Ge aren't listed.", "stablest_charge_at_mid-gap": {"r²SCAN": "+1", "r²SCAN+rVV10": "+1", "PBEsol": "+1", "HSE06": "+1", "DD-PBE0": "+1"}, "its_mean_energy_of_solution_eV": {"from_its_crystal": {"r²SCAN": -1.66, "r²SCAN+rVV10": -2.02, "PBEsol": -1.51}, "from_the_free_atom": {"r²SCAN": -2.33, "r²SCAN+rVV10": -2.79, "PBEsol": -2.28, "HSE06": -2.22, "DD-PBE0": -2.65}}, "references'_moments_μB": {"the_free_atom": 1.0}, "methods_agree_on": {"the_sign_from_its_crystal": true, "the_sign_from_the_free_atom": true}, "by_charge": {"+1": {"mean_from_its_crystal_eV": {"r²SCAN": -1.66, "r²SCAN+rVV10": -2.02, "PBEsol": -1.51}, "mean_from_the_free_atom_eV": {"r²SCAN": -2.33, "r²SCAN+rVV10": -2.79, "PBEsol": -2.28, "HSE06": -2.22, "DD-PBE0": -2.65}, "r²SCAN_lowest_sites": {"cell 1": {"from_its_crystal_eV": -1.6, "charge_correction_in_that_eV": 0.23, "film's_bonds_changed": {"broken": {"Na–O": 11}, "made": {"Na–O": 12}}, "neighbours_Å": "O 2.78, O 3.03, O 3.06, O 3.10, O 3.12, O 3.16, Na 3.19, O 3.24, Na 3.27, Na 3.31, O 3.58", "guest's_Bader_charge_e": 0.85, "cell's_moment_μB": 0, "atoms_within_3.6_Å_of_the_guest_xyz": "O -0.07 -2.44 -1.32; O -2.58 -0.82 1.34; O 1.43 2.60 0.74; O 0.13 2.62 -1.64; O -1.91 -0.80 -2.33; O -0.38 1.82 2.55; Na -2.33 1.60 1.47; O 3.18 -0.31 0.54; Na -1.58 -2.81 0.49; Na 2.48 -2.08 -0.69; Si 1.11 2.23 2.34; Si 0.50 3.43 -0.35; Na -0.32 1.23 -3.28; O 2.02 -1.46 2.57"}, "cell 2": {"from_its_crystal_eV": -1.72, "charge_correction_in_that_eV": 0.33, "film's_bonds_changed": {"broken": {"Na–O": 1}, "made": {"Na–O": 1}}, "neighbours_Å": "O 2.91, O 2.99, O 3.10, O 3.12, Na 3.20, O 3.23, O 3.37, O 3.57, O 3.61", "guest's_Bader_charge_e": 0.88, "cell's_moment_μB": 0, "atoms_within_3.6_Å_of_the_guest_xyz": "O 2.09 0.18 -2.02; O -1.12 1.31 2.44; O -1.27 2.04 -1.97; O -0.90 -2.92 0.61; Na -1.97 -0.03 -2.52; O 2.76 -0.10 1.67; O -1.88 -2.15 -1.77; Na 2.47 2.12 -1.14; O -3.04 -0.49 1.80"}}}}, "charges_with_no_value": {"0": "In r²SCAN an electron lies in the film, away from the guest, in most or all of the cells."}, "run_times": ["the guest's starting places, by geometry alone, 2 runs: 10 to 15 s each on 4 vCPUs (AMD EPYC 9755).", "relaxations with a learned potential, and not DFT, 8 runs (109 atoms): 4 to 32 s each on one shared H100.", "relaxations at each charge, in r²SCAN at the searches' cutoff, in our DFT code, 2 runs (109 atoms): 31 to 43 s each on one H100.", "single points in r²SCAN, then r²SCAN+rVV10, then PBEsol, with the search for lower states, in our DFT code, 4 runs (108 to 109 atoms): 43 to 112 s each on 8 vCPUs (AMD EPYC, AMD EPYC 9755).", "single points in HSE06, then DD-PBE0, with the search for lower states, in our DFT code, 2 runs (108 atoms): 13 to 14 s each on one H200.", "relaxations at each charge, in r²SCAN at the searches' cutoff, in our DFT code: 3 s on 4 vCPUs (AMD EPYC 9755).", "single points in HSE06, then DD-PBE0, with the search for lower states, in our DFT code, 2 runs (109 atoms): 16 s each on one H100.", "relaxations of the film with the guest taken out, in r²SCAN at the searches' cutoff, in our DFT code, 2 runs (108 atoms): 69 to 94 s each on 4 vCPUs (AMD EPYC 9755).", "single points in r²SCAN, with the search for lower states, in our DFT code (108 atoms): 43 s on 8 vCPUs (AMD EPYC 9755).", "the free atom in r²SCAN, in our DFT code (1 atoms): 30 s on 8 vCPUs (AMD EPYC).", "the free atom in r²SCAN+rVV10, in our DFT code (1 atoms): 37 s on 8 vCPUs (AMD EPYC).", "the free atom in PBEsol, in our DFT code (1 atoms): 22 s on 8 vCPUs (AMD EPYC).", "the free atom in HSE06, in our DFT code (1 atoms): 32 s on 8 vCPUs (AMD EPYC).", "the free atom in DD-PBE0, in our DFT code (1 atoms): 72 s on 8 vCPUs (Intel Xeon).", "the guest's own crystal, relaxed in r²SCAN, in our DFT code (1 atoms): 26 s on 8 vCPUs (AMD EPYC).", "the guest's own crystal, relaxed in r²SCAN+rVV10, in our DFT code (1 atoms): 19 s on 8 vCPUs (AMD EPYC).", "the guest's own crystal, relaxed in PBEsol, in our DFT code (1 atoms): 12 s on 8 vCPUs (AMD EPYC)."]}